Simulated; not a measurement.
{"material": "amorphous SiO₂/largely crystalline HfO₂ with an oxide layer of 75% Al and 25% Ge", "family": "dipole layers between amorphous silica and largely crystalline hafnia", "design": {"dopant": "Ge", "codopant": "Al", "share": 75}, "added_cations_1e14_per_cm2": {"Al": 5.44, "Ge": 1.81}, "method": "Learned potentials made this structure. NEP89 quenched the two films, and PET-MAD relaxed them, and then, with every mass set to 25 u, melted the middle of the stack at 5000 K, held it at 3200 K for 4.5 ps, cooled it to 1400 K in 9 ps and then to 100 K, and relaxed it. r²SCAN at 500 eV (PAW, Γ point, dipole correction) then relaxed it for up to 12 steps, towards 0.12 eV/Å. Atoms tagged 0 stayed where the potentials put them, and those tagged 2 moved as one body. The undoped stacks' and crystalline oxides' values were calculated beforehand in the DFT code, with the same PAW files. A threshold shift is the vacuum step of a blank, which is the same stack with a layer of HfO₂, less this stack's.", "check_against_measurements": "This method missed its check: for six elements, differences between mean shifts were 0.32 V off, where 0.25 was allowed and predicting no change gives 0.44. That supports a large change's direction, and not its size. The other quantities are unchecked. Measured with Al alone, in other stacks: +40 mV for each 10¹⁴/cm² (Suarez-Segovia et al., IEEE Electron Device Letters), and +0.12 V for 0.56 nm of its oxide (Zheng et al., IEEE Transactions on Electron Devices, 2022). No measured shift was compared for Ge.", "limits": "There is no silicon channel, gate metal or fixed charge, and the layer was put at the interface by hand. The potentials have no explicit long-range electrostatics. PET-MAD's energies favour large dipoles more than r²SCAN's do, so it probably exaggerates differences between layers. The slab's free faces can set its gap. The melt's height is fixed by an assumed volume for each oxide, which the added thickness mostly repeats.", "note": "This is one small glass. Its step scatters from glass to glass by 0.6 to 1.2 V, depending on the layer, so only the mean of many is a prediction. A state's shares are as the DFT code divides it among the atoms, and another division would give other shares.", "zero_of_the_shifts": "The blank only adds HfO₂ to HfO₂, which should shift nothing, yet its vacuum step lies 0.26 ± 0.05 V from that of the stack with no layer, for an unknown cause. So the zero of these shifts is unsure by about that much, and those from the blank were mostly more negative than the measured ones.", "threshold_shift_of_all_cells_V": {"mean": 0.224, "standard_error": 0.083, "cells": 125, "mean_from_the_stack_with_no_layer": 0.476}, "r2SCAN": {"vacuum_step_hafnia_less_silica_eV": -1.189, "slab_gap_eV": 4.11, "highest_filled_state_shares": {"O": 0.95, "Si": 0.01, "Hf": 0.03, "Al": 0.0, "Ge": 0.0}, "lowest_empty_state_shares": {"O": 0.38, "Si": 0.0, "Hf": 0.59, "Al": 0.01, "Ge": 0.02}, "threshold_shift_V": 0.735, "largest_force_left_eV_per_angstrom": 0.114, "dopants": {"Al": {"effective_coordination_number": 3.91, "oxygen_bond_angstrom": 1.758, "share_of_its_oxygens_on_Si": 0.4, "share_of_its_oxygens_on_Hf": 0.7}, "Ge": {"effective_coordination_number": 3.78, "oxygen_bond_angstrom": 1.766, "share_of_its_oxygens_on_Si": 0.12, "share_of_its_oxygens_on_Hf": 0.62}}, "Si_O_Si_bridges": 39, "oxygens_on_one_Si": 18, "O_O_bonds": 0}, "structure_from_the_learned_potentials": {"cell_angstrom": [10.5, 10.5, 29.0], "elements": "O O Si Si Si O O O Si O O Si O O Si O Si O Si Si O O O O O Si O Si O O O O Si O Si Si O O Si O O O O Si O O O O O O Si O O Si O O O O O O Si O Si O Si Si O O O Si Si O O O O O O O Hf O O Hf O Hf O Hf Hf O Hf O Hf Hf O O Hf O O O Hf O O O O O O Hf O O Hf O O Hf O O Hf O Hf O Hf O Hf Hf Hf O Hf O Hf O O O Hf O O O O O O O O O Hf O O Hf O O O O Al O Ge Al O O O Al O O O Ge Al Al Al O O", "tags": "111000111001100110111010000111100000001000100111101011110011111010111000221111211121221112211211222122211221112111112111122122111212121122111112111111111111111111111", "positions_angstrom": [[10.284, 2.219, 12.697], [9.44, 0.542, 10.815], [0.676, 6.449, 11.256], [5.177, 0.056, 6.942], [10.236, 8.836, 7.328], [8.065, 0.122, 8.641], [5.443, 8.396, 13.807], [3.276, 8.998, 12.388], [5.759, 5.751, 11.874], [1.141, 4.42, 7.722], [4.697, 5.555, 5.761], [0.209, 1.176, 11.585], [4.694, 2.616, 13.885], [2.021, 5.082, 5.357], [1.091, 3.98, 6.155], [0.976, 7.968, 11.714], [4.075, 7.85, 13.176], [6.965, 6.523, 6.905], [9.0, 9.926, 9.755], [4.82, 4.021, 9.381], [1.286, 6.18, 9.755], [5.476, 10.496, 8.505], [7.92, 6.748, 9.244], [4.266, 1.364, 6.543], [8.49, 2.088, 6.912], [3.159, 6.142, 5.887], [2.283, 10.496, 5.572], [5.246, 0.905, 9.86], [1.313, 5.53, 12.419], [1.176, 1.743, 10.405], [5.414, 4.749, 10.7], [9.384, 10.019, 6.532], [2.674, 8.983, 6.085], [4.204, 9.258, 6.663], [2.622, 1.268, 6.555], [8.585, 3.684, 6.569], [8.774, 4.814, 7.749], [2.877, 6.382, 7.474], [2.265, 0.778, 9.693], [6.706, 0.15, 6.336], [2.934, 7.616, 5.203], [1.292, 8.655, 6.917], [7.2, 1.74, 12.81], [8.154, 0.487, 7.063], [1.854, 2.555, 5.977], [8.304, 8.798, 10.679], [3.235, 4.431, 9.229], [4.407, 6.588, 12.206], [3.181, 4.674, 14.74], [9.471, 7.399, 7.135], [3.495, 3.019, 14.812], [7.084, 4.106, 5.978], [6.95, 6.813, 11.632], [6.785, 0.762, 17.741], [3.696, 1.061, 10.318], [6.002, 0.143, 11.045], [10.009, 3.853, 5.722], [5.543, 4.683, 8.125], [9.008, 6.423, 14.126], [9.559, 6.386, 11.199], [8.236, 7.187, 10.74], [7.118, 0.816, 19.321], [1.87, 9.288, 11.634], [2.164, 1.002, 8.115], [3.706, 5.149, 18.782], [2.068, 5.464, 8.538], [5.446, 2.508, 9.474], [2.041, 9.706, 10.082], [1.02, 5.751, 15.527], [8.352, 6.4, 7.767], [6.032, 5.204, 6.651], [10.206, 9.215, 8.909], [9.332, 3.382, 22.152], [1.826, 10.243, 21.533], [9.944, 1.803, 20.085], [3.062, 7.166, 14.324], [6.244, 0.02, 14.849], [9.907, 6.99, 18.003], [3.268, 8.643, 21.982], [7.43, 7.763, 15.516], [7.544, 4.487, 19.979], [7.429, 5.56, 14.894], [9.91, 8.726, 23.797], [5.801, 3.644, 20.831], [1.857, 1.648, 23.458], [3.038, 1.606, 21.795], [3.946, 6.344, 16.126], [4.926, 5.741, 20.839], [3.624, 1.834, 18.368], [4.086, 3.425, 21.948], [8.643, 1.464, 21.947], [0.675, 0.155, 19.791], [8.192, 4.768, 16.704], [6.767, 4.799, 22.693], [5.938, 0.027, 20.804], [7.467, 7.001, 18.458], [9.723, 7.076, 21.911], [7.169, 7.79, 23.723], [5.894, 6.663, 22.772], [7.677, 8.96, 20.139], [9.837, 10.218, 21.657], [1.461, 3.598, 21.659], [1.938, 8.694, 23.612], [6.79, 2.142, 21.595], [10.221, 10.205, 17.833], [0.583, 6.969, 23.372], [1.68, 6.858, 21.673], [2.041, 1.861, 20.118], [5.951, 7.408, 19.769], [2.42, 5.199, 19.82], [1.849, 5.074, 23.681], [6.852, 10.376, 12.883], [1.61, 2.568, 18.003], [5.172, 0.907, 17.513], [8.654, 8.742, 18.457], [4.517, 6.524, 18.367], [8.676, 5.286, 21.913], [1.894, 7.364, 17.73], [0.665, 3.387, 19.693], [2.93, 5.003, 17.339], [1.013, 7.022, 19.679], [2.98, 5.219, 21.973], [0.468, 3.431, 23.353], [4.549, 3.783, 19.004], [8.339, 8.586, 22.318], [9.852, 1.466, 23.64], [3.376, 8.885, 18.065], [10.111, 5.275, 20.193], [1.92, 2.591, 14.553], [7.336, 10.38, 22.316], [1.392, 3.767, 16.448], [9.873, 5.257, 23.693], [3.499, 2.705, 16.398], [5.353, 8.434, 21.535], [7.35, 6.86, 21.305], [2.78, 8.169, 19.987], [3.898, 6.81, 23.033], [4.264, 0.067, 22.22], [10.49, 0.428, 15.017], [10.491, 8.699, 19.757], [8.692, 5.329, 18.535], [4.647, 1.582, 20.182], [2.536, 0.048, 18.699], [0.644, 10.316, 23.246], [10.138, 3.015, 15.598], [8.445, 9.335, 13.371], [0.007, 4.369, 17.939], [4.69, 8.313, 16.455], [8.898, 8.122, 14.486], [2.243, 9.562, 16.364], [6.118, 8.961, 15.572], [0.529, 7.028, 16.609], [10.276, 8.367, 15.707], [7.716, 1.855, 17.035], [6.299, 4.845, 13.12], [8.445, 3.066, 16.11], [7.492, 3.516, 14.743], [5.605, 5.672, 15.725], [5.125, 9.166, 19.174], [0.579, 9.955, 16.26], [0.287, 1.956, 14.308], [6.355, 3.034, 13.512], [1.953, 5.754, 13.981], [7.243, 9.712, 17.25], [1.089, 0.008, 12.355]]}, "structure_after_r2SCAN": {"cell_angstrom": [10.5, 10.5, 29.0], "elements": "O O Si Si Si O O O Si O O Si O O Si O Si O Si Si O O O O O Si O Si O O O O Si O Si Si O O Si O O O O Si O O O O O O Si O O Si O O O O O O Si O Si O Si Si O O O Si Si O O O O O O O Hf O O Hf O Hf O Hf Hf O Hf O Hf Hf O O Hf O O O Hf O O O O O O Hf O O Hf O O Hf O O Hf O Hf O Hf O Hf Hf Hf O Hf O Hf O O O Hf O O O O O O O O O Hf O O Hf O O O O Al O Ge Al O O O Al O O O Ge Al Al Al O O", "tags": "111000111001100110111010000111100000001000100111101011110011111010111000221111211121221112211211222122211221112111112111122122111212121122111112111111111111111111111", "positions_angstrom": [[10.266, 2.37, 12.652], [9.452, 0.65, 10.76], [0.699, 6.5, 11.263], [5.177, 0.056, 6.942], [10.236, 8.836, 7.328], [8.065, 0.122, 8.641], [5.422, 8.634, 13.816], [3.279, 9.247, 12.367], [5.704, 5.927, 11.847], [1.141, 4.42, 7.722], [4.697, 5.555, 5.761], [0.193, 1.277, 11.585], [4.593, 2.926, 13.956], [2.021, 5.082, 5.357], [1.091, 3.98, 6.155], [1.057, 8.004, 11.746], [4.071, 8.09, 13.139], [6.965, 6.523, 6.905], [9.028, 9.971, 9.757], [4.818, 4.073, 9.404], [1.303, 6.198, 9.764], [5.476, 10.496, 8.505], [7.951, 6.793, 9.241], [4.266, 1.364, 6.543], [8.49, 2.088, 6.912], [3.159, 6.142, 5.887], [2.283, 10.496, 5.572], [5.257, 0.951, 9.84], [1.294, 5.606, 12.471], [1.216, 1.823, 10.436], [5.362, 4.848, 10.731], [9.384, 10.019, 6.532], [2.674, 8.983, 6.085], [4.204, 9.258, 6.663], [2.622, 1.268, 6.555], [8.585, 3.684, 6.569], [8.774, 4.814, 7.749], [2.877, 6.382, 7.474], [2.263, 0.835, 9.698], [6.706, 0.15, 6.336], [2.934, 7.616, 5.203], [1.292, 8.655, 6.917], [7.068, 2.084, 12.805], [8.154, 0.487, 7.063], [1.854, 2.555, 5.977], [8.385, 8.852, 10.726], [3.229, 4.448, 9.238], [4.399, 6.85, 12.142], [3.082, 5.0, 14.82], [9.471, 7.399, 7.135], [3.393, 3.347, 14.874], [7.084, 4.106, 5.978], [6.954, 6.903, 11.586], [6.729, 1.196, 17.845], [3.71, 1.066, 10.305], [6.057, 0.25, 11.036], [10.009, 3.853, 5.722], [5.543, 4.683, 8.125], [8.878, 6.795, 14.171], [9.585, 6.448, 11.207], [8.267, 7.247, 10.73], [7.017, 1.294, 19.437], [1.835, 9.394, 11.645], [2.164, 1.002, 8.115], [3.586, 5.57, 18.821], [2.068, 5.464, 8.538], [5.438, 2.56, 9.497], [1.974, 9.782, 10.089], [0.968, 6.17, 15.564], [8.352, 6.4, 7.767], [6.032, 5.204, 6.651], [10.206, 9.215, 8.909], [9.218, 3.829, 22.206], [1.713, 10.69, 21.587], [9.861, 2.245, 20.131], [3.035, 7.45, 14.282], [6.09, 0.355, 14.859], [9.823, 7.388, 18.05], [3.155, 9.09, 22.036], [7.346, 8.154, 15.617], [7.444, 4.921, 20.042], [7.308, 5.908, 14.922], [9.797, 9.173, 23.85], [5.706, 4.088, 20.915], [1.743, 2.095, 23.512], [2.924, 2.053, 21.849], [3.826, 6.731, 16.16], [4.823, 6.196, 20.918], [3.544, 2.258, 18.434], [3.972, 3.872, 22.002], [8.53, 1.91, 22.001], [0.585, 0.596, 19.822], [8.08, 5.174, 16.735], [6.654, 5.246, 22.746], [5.822, 0.46, 20.871], [7.377, 7.417, 18.537], [9.609, 7.523, 21.965], [7.056, 8.236, 23.777], [5.78, 7.11, 22.825], [7.564, 9.4, 20.192], [9.724, 10.665, 21.711], [1.348, 4.045, 21.712], [1.824, 9.141, 23.666], [6.671, 2.602, 21.716], [10.157, 10.615, 17.882], [0.47, 7.416, 23.426], [1.567, 7.305, 21.727], [1.942, 2.31, 20.169], [5.839, 7.836, 19.823], [2.312, 5.636, 19.868], [1.736, 5.52, 23.735], [6.794, 10.709, 12.92], [1.508, 2.99, 18.054], [5.12, 1.36, 17.6], [8.553, 9.152, 18.518], [4.406, 6.94, 18.423], [8.563, 5.733, 21.967], [1.805, 7.775, 17.782], [0.568, 3.826, 19.738], [2.828, 5.391, 17.383], [0.903, 7.46, 19.733], [2.867, 5.666, 22.026], [0.355, 3.878, 23.406], [4.438, 4.219, 19.078], [8.226, 9.033, 22.372], [9.739, 1.913, 23.694], [3.274, 9.31, 18.111], [10.007, 5.717, 20.231], [1.823, 2.929, 14.595], [7.223, 10.826, 22.37], [1.287, 4.153, 16.481], [9.76, 5.704, 23.747], [3.398, 3.06, 16.46], [5.24, 8.881, 21.588], [7.234, 7.311, 21.365], [2.673, 8.61, 20.042], [3.785, 7.256, 23.087], [4.151, 0.514, 22.274], [10.376, 0.84, 15.075], [10.381, 9.131, 19.819], [8.584, 5.744, 18.571], [4.537, 2.016, 20.259], [2.451, 0.478, 18.755], [0.531, 10.763, 23.3], [10.042, 3.44, 15.57], [8.379, 9.71, 13.447], [-0.115, 4.765, 17.958], [4.57, 8.701, 16.475], [8.8, 8.491, 14.562], [2.151, 9.973, 16.407], [5.988, 9.29, 15.559], [0.447, 7.429, 16.661], [10.186, 8.76, 15.762], [7.677, 2.285, 17.146], [6.172, 5.126, 13.186], [8.379, 3.47, 16.172], [7.396, 3.846, 14.807], [5.497, 6.09, 15.767], [5.024, 9.593, 19.214], [0.481, 10.357, 16.3], [0.189, 2.336, 14.306], [6.25, 3.345, 13.594], [1.884, 6.059, 14.006], [7.197, 10.161, 17.356], [0.996, 0.069, 12.372]]}, "run_times": ["melt and quench of 2 cells with the learned potential PET-MAD, 64 runs (165 atoms): 2,256 to 6,742 s each on 4 vCPUs (AMD EPYC, Intel Xeon).", "r²SCAN relaxation, 128 runs (165 atoms): 96 to 715 s each on 16 vCPUs (AMD EPYC, Intel Xeon).", "HSE06 single point, 4 runs (165 atoms): 383 to 537 s each on 16 vCPUs (AMD EPYC)."]}